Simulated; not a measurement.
{"material": "amorphous Co₅₀Fe₂₁Ta₁₇Nb₁₂", "nominal_atomic_percent": {"Co": 50.0, "Fe": 21.0, "Nb": 12.0, "Ta": 17.0}, "how_its_cells_were_made": "The learned potential PET-OMat-S 1.0 cooled 4 melts of about 100 atoms (starting temperature 2000 to 2100 K) at 16 to 17 K/ps, with its pressure corrected to DFT's, to 45% of their starting temperature, and then to 300 K in a few ps. VASP, in r²SCAN at one k-point, with collinear spin from a ferromagnetic start, then relaxed each glass's atoms and volume at 0 K. So fast a quench leaves more disorder than a real glass has, and the composition may really crystallise or unmix.", "cell": "Number 2 of 3. One cell's values scatter about the glass's.", "atoms_in_the_cell": {"Co": 49, "Fe": 21, "Nb": 12, "Ta": 17}, "structure": {"method": "A learned potential's quench, relaxed in r²SCAN by VASP.", "cubic_cell_side_angstrom": 10.907, "positions_angstrom": {"Co": [[5.87, 1.87, 5.63], [9.38, 6.58, 1.76], [4.89, 6.16, 6.4], [0.29, 5.82, 6.65], [0.37, 3.37, 10.38], [8.83, 4.26, 1.91], [4.64, 6.72, 4.1], [0.69, 3.65, 5.42], [7.33, 5.75, 0.06], [5.66, 10.54, 4.48], [1.61, 8.2, 9.86], [8.22, 2.46, 6.63], [6.41, 8.04, 5.4], [0.98, 2.2, 8.51], [8.67, 5.44, 3.81], [6.81, 5.84, 5.01], [4.47, 3.53, 2.45], [4.07, 8.18, 9.63], [8.34, 1.86, 2.34], [5.43, 3.31, 9.38], [9.5, 5.07, 10.63], [4.87, 4.4, 4.62], [9.74, 9.04, 1.68], [1.81, 3.85, 3.28], [3.34, 10.66, 3.82], [3.07, 8.37, 0.98], [3.4, 1.51, 8.66], [1.13, 1.51, 4.08], [10.23, 3.79, 8.12], [4.6, 10.37, 8.61], [6.87, 7.8, 9.69], [2.87, 10.26, 10.24], [5.45, 8.17, 7.76], [1.78, 4.25, 7.41], [0.55, 5.22, 1.24], [6.68, 3.44, 1.09], [4.76, 4.7, 0.48], [8.11, 7.71, 3.44], [3.59, 10.6, 1.49], [7.09, 10.24, 8.89], [10.18, 9.74, 5.98], [8.1, 9.56, 4.91], [9.75, 9.89, 8.57], [6.49, 4.11, 6.65], [9.4, 7.26, 5.57], [0.23, 9.97, 10.61], [1.27, 7.86, 5.51], [7.14, 6.27, 7.31], [9.78, 0.51, 0.92]], "Fe": [[2.08, 1.97, 6.49], [10.04, 0.23, 3.6], [1.47, 10.29, 5.22], [2.67, 1.67, 2.23], [10.58, 8.58, 3.79], [6.13, 10.13, 6.62], [9.72, 3.01, 4.12], [1.5, 1.28, 10.78], [2.38, 3.69, 0.96], [8.29, 0.17, 6.91], [2.95, 6.24, 10.64], [8.4, 9.83, 10.67], [9.1, 2.83, 0.12], [0.84, 7.6, 1.37], [2.32, 8.21, 3.41], [7.42, 7.95, 1.16], [2.77, 9.06, 7.74], [7.9, 1.01, 4.61], [9.21, 6.15, 8.28], [3.89, 0.37, 6.47], [5.15, 7.09, 0.51]], "Nb": [[6.15, 1.48, 8.05], [4.35, 1.79, 0.11], [3.64, 2.16, 4.54], [5.57, 1.13, 2.52], [0.18, 5.88, 3.76], [3.88, 8.62, 5.57], [2.6, 5.55, 5.17], [9.67, 7.71, 10.3], [7.79, 3.89, 8.97], [2.9, 3.85, 9.54], [9.47, 1.32, 9.08], [1.2, 10.78, 8.21]], "Ta": [[0.07, 2.51, 1.95], [5.12, 8.69, 2.77], [6.37, 5.81, 2.42], [2.84, 6.54, 7.82], [5.63, 9.76, 0.11], [9.06, 4.7, 6.08], [7.69, 10.26, 2.39], [7.05, 3.38, 3.93], [8.13, 8.49, 7.42], [5.36, 5.77, 9.04], [0.18, 8.03, 7.7], [7.19, 1.24, 10.88], [3.13, 5.94, 2.3], [1.12, 10.35, 2.15], [0.66, 5.71, 9.43], [10.48, 1.41, 6.18], [4.14, 3.61, 7.03]]}}, "density": {"method": "The volume that VASP's r²SCAN gave after the learned potential's quench.", "known_error": "Against 31 measured amorphous metals it was 3% high on average, and its root-mean-square error in a change was 9%.", "g_per_cm3": 10.6}}